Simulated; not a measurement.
{"formula": "Mg2Zr2Zn", "space_group": "I4/mmm", "property": "plasma frequency and Fermi velocity", "method": {"name": "r²SCAN", "program": "The DFT code and BoltzTraP2 26.3.1", "known_error": "In our tests on 28 metals, its plasma frequencies missed the measured ones by 13% in the median and were mostly too high, most of all in the magnets Fe and FeSn, at 1.7 and 2.6 times the measured."}, "notes": ["BoltzTraP2 interpolated the bands from 264 irreducible k-points. The sums over the Fermi surface are at 300 K, without spin–orbit coupling. The plasma frequency is Drude's, unscreened. All electrons are taken to have one mean free path λ, which isn't calculated. Correlations that make electrons heavier are left out.", "These are the figures of the magnetic order that is given, and can change much with that order."], "caution": "The crystal's structure or ground state is in some doubt; see the notes after the results.", "values": {"plasma_frequency_eV": 3.48, "rms_fermi_velocity_1e5_m_per_s": 3.99, "resistivity_times_mean_free_path_1e-16_ohm_m2": 17.8, "lowest_plasma_frequency_eV": 1.7, "highest_plasma_frequency_eV": 4.09, "resistivity_times_mean_free_path_along_best_axis_1e-16_ohm_m2": 12.8, "resistivity_times_mean_free_path_along_worst_axis_1e-16_ohm_m2": 80.4}, "structure": {"cell": {"a": 3.17, "c": 20.535}, "sites": [["Mg", "4e", 0, 0, 0.1976], ["Zr", "4e", 0, 0, 0.4109], ["Zn", "2a", 0, 0, 0]], "relaxed_in": "r²SCAN", "starting_structure": "a calculated one from the Alexandria database"}, "ground_state": {"method": "r²SCAN", "program": "dft", "energy_above_hull_meV_per_atom": 28, "magnetic_order": "antiferromagnetic", "kind_of_order_is_decided_in_this_method": false}, "notes_on_the_results": {"notes": ["The plasma frequency is 4.09 eV in the ab plane and 1.70 along c, with a root mean square of 3.48. On their own k-mesh, these sums have 0.60 states per eV and atom at the Fermi level.", "The resistivity times λ is 12.8 × 10⁻¹⁶ Ω m² in the ab plane and 80.4 along c, with a harmonic mean of 17.8.", "The remaining notes are on the crystal's structure and ground state.", "The magnetic order is undecided, since the lowest states are too close to rank with confidence. Only some starts reach its moments, and DFT often gives such a metal moments that the real one lacks, so this one's may not be real."]}, "run_times": {"this_property": ["r²SCAN single point with band energies, 5 runs (10 atoms, 512 k-points, spin-polarised): from 12 s (bands at 63 k-points) to 32 s (bands at 320 k-points) on 16 vCPUs (AMD EPYC), summing to 1.8 min.", "BoltzTraP2, band interpolation and Boltzmann transport, 3 runs (10 atoms, 20 bands): from 7 s (63 irreducible k-points) to 8 s (264 irreducible k-points) on 4 vCPUs (Intel Xeon), summing to 22 s.", "Together these used 30 vCPU-minutes."]}}